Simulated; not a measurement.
{"formula": "Cu3VS4", "space_group": "P-43m", "property": "point defect", "of": {"defect": "N on S's site"}, "method": {"name": "HSE06 supercell at one k-point, with the atoms held where r²SCAN left them after a search in PBEsol, and corrected for its size", "program": "VASP 6.6.1, with our DFT code for the band gap and the permittivities, and pydefect 0.10.1 for the correction", "known_error": "Only two deep acceptors' levels were checked, which were 0.06 and 0.13 eV deeper than measured."}, "notes": ["Charges from +1 to −1 were calculated, in a supercell of 64 atoms whose images lie 10.8 Å apart. There, at one mean-value k-point, away from Γ, VASP relaxed seven defect structures with PBEsol, and then, with r²SCAN, the best at each charge that the defect held. A relaxation stops, often at its first step in the second functional, once it is predicted to gain under 4 meV more in the first or 8 meV in the second, and that gain is counted. One that runs out of steps may have up to 50 meV left. The size correction (after Kumagai and Oba) uses a static permittivity of 7.2.", "Only the nearest neighbours are listed, so longer bonds may be left out.", "The remaining notes are on the crystal's structure and ground state.", "r²SCAN puts Cu's and Ag's filled d levels too high, so such a compound's gap is typically 0.6 to 1.1 eV too narrow, and can close."], "caution": "Some of these results are doubtful; see the notes after them.", "values": {"host_band_gap_eV": 2.04, "stable_charges": [0, -1], "transition_levels": [{"charges": "0/-1", "above_valence_band_eV": 0.65, "below_conduction_band_eV": 1.38}]}, "structure": {"cell": {"a": 5.375}, "sites": [["Cu", "3c", 0, 0.5, 0.5], ["V", "1b", 0.5, 0.5, 0.5], ["S", "4e", 0.2632, 0.2632, 0.2632]], "relaxed_in": "r²SCAN", "starting_structure": "a measured one from the Crystallography Open Database"}, "ground_state": {"method": "r²SCAN", "program": "our DFT code", "energy_above_hull_meV_per_atom": 0, "magnetic_order": "none"}, "notes_on_the_results": {"notes": ["VASP then ran HSE06 on three of the defect's structures and on the perfect cell, with the atoms held. Those are the states that were stable in r²SCAN or might become so, and the hybrid hasn't tested any other charge. The valence-band top is the perfect cell's highest level, moved by r²SCAN's step from its k-point to the true top, and the gap of 2.0 eV is HSE06's by our DFT code.", "As the Fermi level rises through the gap, the defect's charge goes from 0 to −1. (0/−1) lies 0.65 eV above the valence-band top and 1.38 eV below the conduction-band bottom. No positive state was found to be stable in the gap (though the crossing (+1/0) lies only 0.05 eV inside the valence band).", "Counting from the valence-band top, the study from r²SCAN's energies, in the same gap, has (0/−1) at 0.91 eV.", "At a charge of −1, it has 1 V at 1.75 Å and 3 Cu at 2.03 Å, where S had 1 V at 2.20 Å and 3 Cu at 2.29 Å, and lies 0.5 Å off the site. At a charge of 0, with one unpaired electron and 55% of the atoms' spin on two Cu, one S, one N and one V, it has 1 V at 1.74 Å and 3 Cu at 2.02 Å, where S had 1 V at 2.20 Å and 3 Cu at 2.29 Å, and lies 0.5 Å off the site.", "At a charge of −1, HSE06 leaves a force of 1.5 eV/Å, net of any in the perfect cell, on an atom, so that state might gain up to some tenths of an eV by relaxing."]}, "run_times": {"this_property": ["Our DFT code, r²SCAN single point (8 atoms, 54 k-points): 7 s on 4 vCPUs (AMD EPYC).", "Our DFT code, HSE06 single point with band energies (8 atoms, 5×5×5 k-mesh, bands at 4 k-points): 64 s on 16 vCPUs (AMD EPYC).", "Our DFT code, r²SCAN single point with band energies (8 atoms, 128 k-points, bands at 4 k-points): 7 s on 4 vCPUs (AMD EPYC).", "Our DFT code, r²SCAN DFPT Γ-point phonons, permittivity and Born charges with their ground state (8 atoms, 5×5×5 k-mesh, further k-points of its own for the field's response): 19 s on 16 vCPUs (AMD EPYC).", "pydefect, finite-size charge corrections, 14 runs: 2 to 3 s each on 4 vCPUs, summing to 31 s.", "Its runs, timed or not, include those on the perfect crystal, and the semilocal search for the defect's structures."]}}